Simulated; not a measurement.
{"series": "Responses to fields and strains: ZrO2 with 2n Ga on cation sites and n anion vacancies, in a cell of 32 formula units, as a (111) film at 0% strain", "what_changes": "the number n", "about": "These values are gathered from the members' own records, and the series may have further members that aren't given here. A pair of members is compared in the methods that have both. The methods disagree on it if two put it in opposite orders, each by more than any stated margin, and it's otherwise too close to tell if one is within that margin. Signs are counted likewise. A percentage is null where the mean size is within the margin. Agreement between methods doesn't show that they're right.", "quantities": [{"quantity": "the polar phase's static permittivity normal to the film", "methods_and_checks": ["DFT, for one domain at 0 K, from structures that the learned potential PET-MAD proposed. Each functional has its own relaxations. Against measurements, the static permittivity of stress-free cells in r²SCAN+rVV10 had errors of −31 to +145% (8 values) in HfO2 and its alloys and −11 to +27% (6 values) in ZrO2 and its alloys."], "members": [{"member": "n = 0 (Zr32O64)", "r²SCAN+rVV10": 25.1, "r²SCAN": 25.9, "PBEsol": 26.4, "LDA": 24.6}, {"member": "n = 1 (Zr30Ga2O63)", "r²SCAN+rVV10": 29.8, "r²SCAN": 30.5, "PBEsol": 30.9, "LDA": 29.8}, {"member": "n = 2 (Zr28Ga4O62)", "note": "In every method the polar cell lies 29 to 35% of the way from the pure phase to the tetragonal phase, so its piezoelectric constants can be far from an undistorted one's.", "r²SCAN+rVV10": 38.7, "r²SCAN": 35.4, "PBEsol": 38.2, "LDA": 41.1}], "agreement": {"margin": 0.4, "all methods": {"on_each_member's_sign": {"agree": 3, "disagree": 0}, "on_each_pair's_order": {"agree": 3, "disagree": 0}}, "r²SCAN against r²SCAN+rVV10": {"on_each_member's_sign": {"agree": 3, "disagree": 0}, "on_each_pair's_order": {"agree": 3, "disagree": 0}, "mean_difference": -0.6, "mean_absolute_difference_as_percent_of_the_mean_size": 5.1, "mean_absolute_difference_in_changes_between_members_as_percent_of_their_mean_size": 30.1}, "PBEsol against r²SCAN+rVV10": {"on_each_member's_sign": {"agree": 3, "disagree": 0}, "on_each_pair's_order": {"agree": 3, "disagree": 0}, "mean_difference": 0.633, "mean_absolute_difference_as_percent_of_the_mean_size": 3.1, "mean_absolute_difference_in_changes_between_members_as_percent_of_their_mean_size": 13.2}, "LDA against r²SCAN+rVV10": {"on_each_member's_sign": {"agree": 3, "disagree": 0}, "on_each_pair's_order": {"agree": 3, "disagree": 0}, "mean_difference": 0.633, "mean_absolute_difference_as_percent_of_the_mean_size": 3.1, "mean_absolute_difference_in_changes_between_members_as_percent_of_their_mean_size": 21.3}}}, {"quantity": "the polar phase's e33, in C/m²", "methods_and_checks": ["DFT, for one domain at 0 K, from structures that the learned potential PET-MAD proposed. Each functional has its own relaxations. Signs are for an axis along the polarisation, as counted from the fluorite structure. This quantity wasn't checked against measurements in HfO2 or ZrO2."], "members": [{"member": "n = 0 (Zr32O64)", "r²SCAN+rVV10": -1.67, "r²SCAN": -1.49, "PBEsol": -1.57, "LDA": -1.78}, {"member": "n = 1 (Zr30Ga2O63)", "r²SCAN+rVV10": -1.41, "r²SCAN": -1.21, "PBEsol": -1.31, "LDA": -1.48}, {"member": "n = 2 (Zr28Ga4O62)", "note": "In every method the polar cell lies 29 to 35% of the way from the pure phase to the tetragonal phase, so its piezoelectric constants can be far from an undistorted one's.", "r²SCAN": -0.93, "PBEsol": -0.96, "LDA": -1.47}]}, {"quantity": "the polar phase's d33 with its plane clamped, in pm/V", "methods_and_checks": ["DFT, for one domain at 0 K, from structures that the learned potential PET-MAD proposed. Each functional has its own relaxations. Signs are for an axis along the polarisation, as counted from the fluorite structure. This quantity wasn't checked against measurements in HfO2 or ZrO2."], "members": [{"member": "n = 0 (Zr32O64)", "r²SCAN+rVV10": -2.36, "r²SCAN": -2.54, "PBEsol": -2.19, "LDA": -1.89}, {"member": "n = 1 (Zr30Ga2O63)", "r²SCAN+rVV10": -3.79, "r²SCAN": -4.68, "PBEsol": -3.44, "LDA": -2.06}, {"member": "n = 2 (Zr28Ga4O62)", "note": "In every method the polar cell lies 29 to 35% of the way from the pure phase to the tetragonal phase, so its piezoelectric constants can be far from an undistorted one's.", "r²SCAN": -2.6, "PBEsol": -2.28, "LDA": -3.02}]}, {"quantity": "the tetragonal phase's static permittivity normal to the film, with its fourfold axis at about 55° to the film's normal", "methods_and_checks": ["DFT, for one domain at 0 K, from structures that the learned potential PET-MAD proposed. Each functional has its own relaxations. Against measurements, the static permittivity of stress-free cells in r²SCAN+rVV10 had errors of −31 to +145% (8 values) in HfO2 and its alloys and −11 to +27% (6 values) in ZrO2 and its alloys."], "members": [{"member": "n = 0 (Zr32O64)", "r²SCAN+rVV10": 50.9, "r²SCAN": 59.2, "PBEsol": 53.3, "LDA": 40.9}, {"member": "n = 1 (Zr30Ga2O63)", "r²SCAN+rVV10": 40.8, "r²SCAN": 44.6, "PBEsol": 43.5, "LDA": 36.1}, {"member": "n = 2 (Zr28Ga4O62)", "note": "In every method the tetragonal cell has distorted with the cell's own period, and only 43 to 57% of the Hf and Zr that could have eight bonds keep them. That can halve its permittivity.", "r²SCAN+rVV10": 26.1, "r²SCAN": 26.7, "PBEsol": 28.1, "LDA": 38.2}], "agreement": {"margin": 0.4, "all methods": {"on_each_member's_sign": {"agree": 3, "disagree": 0}, "on_each_pair's_order": {"agree": 2, "disagree": 1}}, "r²SCAN against r²SCAN+rVV10": {"on_each_member's_sign": {"agree": 3, "disagree": 0}, "on_each_pair's_order": {"agree": 3, "disagree": 0}, "mean_difference": 4.23, "mean_absolute_difference_as_percent_of_the_mean_size": 10.8, "mean_absolute_difference_in_changes_between_members_as_percent_of_their_mean_size": 31.0}, "PBEsol against r²SCAN+rVV10": {"on_each_member's_sign": {"agree": 3, "disagree": 0}, "on_each_pair's_order": {"agree": 3, "disagree": 0}, "mean_difference": 2.37, "mean_absolute_difference_as_percent_of_the_mean_size": 6.0, "mean_absolute_difference_in_changes_between_members_as_percent_of_their_mean_size": 2.8}, "LDA against r²SCAN+rVV10": {"on_each_member's_sign": {"agree": 3, "disagree": 0}, "on_each_pair's_order": {"agree": 2, "disagree": 1}, "mean_difference": -0.867, "mean_absolute_difference_as_percent_of_the_mean_size": 22.8, "mean_absolute_difference_in_changes_between_members_as_percent_of_their_mean_size": 89.1}}}, {"quantity": "the monoclinic phase's static permittivity normal to the film, with its long axis (when stress-free) at about 55° to the film's normal, its twofold axis at about 55° to the film's normal and the normal within its acute angle", "methods_and_checks": ["DFT, for one domain at 0 K, from structures that the learned potential PET-MAD proposed. Each functional has its own relaxations. Against measurements, the static permittivity of stress-free cells in r²SCAN+rVV10 had errors of −31 to +145% (8 values) in HfO2 and its alloys and −11 to +27% (6 values) in ZrO2 and its alloys."], "members": [{"member": "n = 0 (Zr32O64)", "note": "In every method the monoclinic cell lies 32 to 38% of the way from the pure phase to the tetragonal phase, so its permittivity can be far from an undistorted one's.", "r²SCAN+rVV10": 22.9, "r²SCAN": 22.9, "PBEsol": 23.2, "LDA": 22.7}, {"member": "n = 2 (Zr28Ga4O62)", "note": "In r²SCAN+rVV10, r²SCAN and LDA the monoclinic cell lies 26 to 27% of the way from the pure phase to the tetragonal phase, so its permittivity can be far from an undistorted one's.", "r²SCAN+rVV10": 21.2, "r²SCAN": 21.4, "PBEsol": 22.1, "LDA": 21.3}], "agreement": {"margin": 0.2, "all methods": {"on_each_member's_sign": {"agree": 2, "disagree": 0}, "on_each_pair's_order": {"agree": 1, "disagree": 0}}, "r²SCAN against r²SCAN+rVV10": {"on_each_member's_sign": {"agree": 2, "disagree": 0}, "on_each_pair's_order": {"agree": 1, "disagree": 0}, "mean_difference": 0.1, "mean_absolute_difference_as_percent_of_the_mean_size": 0.5, "mean_absolute_difference_in_changes_between_members_as_percent_of_their_mean_size": 11.8}, "PBEsol against r²SCAN+rVV10": {"on_each_member's_sign": {"agree": 2, "disagree": 0}, "on_each_pair's_order": {"agree": 1, "disagree": 0}, "mean_difference": 0.6, "mean_absolute_difference_as_percent_of_the_mean_size": 2.7, "mean_absolute_difference_in_changes_between_members_as_percent_of_their_mean_size": 35.3}, "LDA against r²SCAN+rVV10": {"on_each_member's_sign": {"agree": 2, "disagree": 0}, "on_each_pair's_order": {"agree": 1, "disagree": 0}, "mean_difference": -0.05, "mean_absolute_difference_as_percent_of_the_mean_size": 0.7, "mean_absolute_difference_in_changes_between_members_as_percent_of_their_mean_size": 17.6}}}]}